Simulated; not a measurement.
{"material": "amorphous Er₂Ti₂O₇ on 4H-SiC", "family": "amorphous insulators on GaN and silicon carbide", "design": {"channel": "4H-SiC", "host": "Ti", "guest": "Er", "share": 0.5, "nitrogen": 0}, "what": "one cell of amorphous Er₂Ti₂O₇", "formula": "Er18Ti18O63", "method": "Quenched from the melt with the learned potential PET-MAD, which also gave the vibrations, and relaxed with its cell in r²SCAN (our DFT code). The gap with vibrations is from one snapshot, so its difference from the gap at rest is noisy. A gap is at Γ. It passes over one filled level for every 20 anions, and up to as many empty ones that are spread over fewer than ten atoms. The optical permittivity is from r²SCAN in VASP.", "check_against_measurements": {"summary": "Barriers for holes were compared with 18 photoemission values from three groups, mostly of simple oxides on GaN. A change of insulator within one group's values was 0.63 eV off, against 1.03 eV for predicting no change, but among the metal oxides alone it was hardly better than predicting no change. Barriers for electrons failed the same check (1.6 eV off, no better than no change), and oxynitrides, the interface's own dipole and the other properties are unchecked.", "properties": {"barrier for holes": {"bar": "missed, with an error in a change of 0.63 eV, where 0.5 was allowed and predicting no change gives 1.03", "least_change_taken_as_resolved": "0.65 eV"}}, "failed": {"barrier for electrons": "an error in a change of 1.63 eV, against a bar of 0.50 and 1.60 for predicting no change"}}, "known_limit": "Against 12 measured cases on GaN and SiC, ten of this method's conduction edges were within about 0.8 eV, as often high as low. MgO's was about 3 eV too low, and that of an oxide of Al and Ti 1.5 eV too high. So a change in the barrier for electrons between insulators was no better than predicting none. Where our DFT code holds a lanthanide's 4f shell in the core, it uses pslibrary's PAW files with an added f projector. That projector was set by agreement with VASP, so a repeat in VASP isn't wholly independent.", "caveats": ["The learned potential treated Er as Y. DFT has Er with its 4f shell in the core, so the edges leave out any 4f levels.", "By our own rule, a cell is partly crystallised if its cations' strongest Bragg peak is over half a perfect crystal's. Glassy ones have 0.15 to 0.4 of it, and some lie between.", "The hybrid's gaps of these glasses can miss those of real films by about 2 eV either way. Silica's is 9.9 eV against a measured 8.9 (Afanas'ev and Stesmans, 2000), and MgO's barriers on GaN are 2.3 eV for holes and 0.1 for electrons, against a measured 1.2 and 2.8 (Supardan and colleagues, 2019)."], "quench_ps": 13.8, "partly_crystallised": false, "density_g_cm3": 6.011, "optical_permittivity_zz": 4.02, "gap_ev": {"r2scan": 3.758, "hse06": 5.008, "dielectric_dependent_pbe0": 5.769, "dielectric_dependent_pbe0_with_vibrations": 5.559}, "cations": {"Er": {"anions_around": 7.0, "median_bond_angstrom": 2.278}, "Ti": {"anions_around": 5.333, "median_bond_angstrom": 1.905}}, "largest_force_left_ev_angstrom": 0.036, "structure_from_learned_potential": {"lattice_angstrom": [[11.183, 0.0, 0.0], [0.0, 11.183, 0.0], [0.0, 0.0, 11.183]], "sites_fractional": [["O", 0.6601, 0.0187, 0.7085], ["Ti", 0.0169, 0.3935, 0.701], ["O", 0.2086, 0.0997, 0.4557], ["O", 0.467, 0.1982, 0.2611], ["Ti", 0.5627, 0.8441, 0.3666], ["Ti", 0.8172, 0.9757, 0.7366], ["O", 0.9004, 0.5985, 0.2521], ["Ti", 0.8871, 0.8585, 0.4964], ["O", 0.5677, 0.5127, 0.3089], ["O", 0.6599, 0.4598, 0.0582], ["Er", 0.8412, 0.0172, 0.2011], ["O", 0.7398, 0.4531, 0.4632], ["O", 0.4658, 0.6117, 0.9161], ["O", 0.4575, 0.048, 0.0626], ["O", 0.9039, 0.6753, 0.9257], ["Er", 0.055, 0.7164, 0.3034], ["Er", 0.6644, 0.0434, 0.5155], ["Er", 0.3074, 0.8796, 0.1597], ["O", 0.1967, 0.5774, 0.9574], ["Er", 0.3132, 0.2278, 0.1193], ["O", 0.9938, 0.0941, 0.3002], ["O", 0.4923, 0.889, 0.8279], ["Ti", 0.8026, 0.5488, 0.9859], ["Er", 0.627, 0.3204, 0.3098], ["O", 0.1046, 0.9459, 0.8722], ["O", 0.4487, 0.9354, 0.284], ["O", 0.1541, 0.5099, 0.651], ["O", 0.9355, 0.8753, 0.0709], ["O", 0.3547, 0.4434, 0.4294], ["Ti", 0.0562, 0.6606, 0.6158], ["Ti", 0.7804, 0.2814, 0.0692], ["O", 0.7964, 0.3443, 0.23], ["Er", 0.5618, 0.613, 0.1285], ["O", 0.0476, 0.3202, 0.832], ["O", 0.9145, 0.865, 0.3391], ["O", 0.6303, 0.7333, 0.2767], ["O", 0.1796, 0.3786, 0.1222], ["O", 0.7193, 0.2174, 0.4497], ["O", 0.2372, 0.1665, 0.9434], ["Ti", 0.4176, 0.5609, 0.3477], ["Ti", 0.2186, 0.5393, 0.1194], ["Er", 0.7634, 0.6283, 0.3823], ["Er", 0.8, 0.6763, 0.7373], ["O", 0.1642, 0.722, 0.1375], ["O", 0.8756, 0.3274, 0.6432], ["O", 0.7231, 0.6875, 0.0548], ["Ti", 0.4414, 0.7716, 0.937], ["O", 0.4766, 0.7881, 0.0878], ["Er", 0.5701, 0.4136, 0.8888], ["Ti", 0.162, 0.1463, 0.6079], ["O", 0.7481, 0.8506, 0.843], ["O", 0.7045, 0.9468, 0.0632], ["O", 0.3699, 0.5591, 0.1844], ["O", 0.273, 0.1772, 0.7154], ["O", 0.905, 0.176, 0.068], ["O", 0.4965, 0.9022, 0.5299], ["O", 0.8467, 0.0087, 0.5627], ["Ti", 0.5152, 0.8116, 0.6712], ["Er", 0.1654, 0.4466, 0.459], ["O", 0.685, 0.255, 0.9339], ["O", 0.4646, 0.1524, 0.8308], ["O", 0.9511, 0.5552, 0.6994], ["Er", 0.6265, 0.0653, 0.9114], ["O", 0.4158, 0.3283, 0.9895], ["O", 0.2915, 0.8328, 0.9527], ["O", 0.9063, 0.6844, 0.5169], ["O", 0.7319, 0.5233, 0.8434], ["Er", 0.2924, 0.5744, 0.7811], ["Ti", 0.8395, 0.3327, 0.4871], ["O", 0.1354, 0.5345, 0.2729], ["O", 0.4177, 0.7176, 0.3968], ["O", 0.3942, 0.4063, 0.7703], ["O", 0.0712, 0.8468, 0.5424], ["O", 0.9195, 0.8391, 0.7001], ["Ti", 0.7961, 0.8255, 0.0008], ["O", 0.8462, 0.0713, 0.8551], ["Er", 0.3143, 0.0062, 0.8408], ["O", 0.3761, 0.7283, 0.6711], ["Ti", 0.0865, 0.9086, 0.7062], ["O", 0.6571, 0.9893, 0.32], ["O", 0.0381, 0.0722, 0.6925], ["O", 0.1566, 0.6503, 0.4777], ["O", 0.7183, 0.8266, 0.4769], ["O", 0.2432, 0.9487, 0.6638], ["Ti", 0.3504, 0.2647, 0.8456], ["Er", 0.0265, 0.1405, 0.9071], ["Ti", 0.1375, 0.038, 0.3218], ["Er", 0.2797, 0.827, 0.5047], ["O", 0.8924, 0.419, 0.0295], ["Er", 0.0862, 0.7578, 0.9579], ["O", 0.2204, 0.0619, 0.1831], ["O", 0.1098, 0.2971, 0.5853], ["O", 0.189, 0.8755, 0.3273], ["O", 0.9785, 0.3799, 0.4083], ["O", 0.1305, 0.7327, 0.748], ["Er", 0.9772, 0.4193, 0.2143], ["O", 0.6772, 0.1654, 0.1611], ["Ti", 0.5412, 0.0659, 0.2011], ["O", 0.6208, 0.698, 0.6664]]}, "structure_after_r2scan": {"lattice_angstrom": [[10.787, 0.069, 0.07], [0.069, 10.773, -0.019], [0.07, -0.019, 11.602]], "sites_fractional": [["O", 0.6581, 0.0032, 0.6915], ["Ti", 0.0049, 0.3931, 0.6936], ["O", 0.193, 0.0716, 0.4652], ["O", 0.4552, 0.1967, 0.2524], ["Ti", 0.5653, 0.8334, 0.36], ["Ti", 0.8273, 0.9886, 0.7183], ["O", 0.9281, 0.5909, 0.2473], ["Ti", 0.9026, 0.862, 0.49], ["O", 0.5473, 0.5043, 0.2961], ["O", 0.661, 0.4574, 0.0571], ["Er", 0.8439, 0.034, 0.2012], ["O", 0.7253, 0.4573, 0.4659], ["O", 0.4686, 0.6143, 0.9036], ["O", 0.4332, 0.0445, 0.0705], ["O", 0.9116, 0.6766, 0.9264], ["Er", 0.0794, 0.7015, 0.3169], ["Er", 0.6659, 0.0356, 0.5027], ["Er", 0.3039, 0.8804, 0.1638], ["O", 0.2022, 0.5782, 0.9513], ["Er", 0.3013, 0.2179, 0.1168], ["O", 0.9877, 0.1389, 0.2971], ["O", 0.4932, 0.8956, 0.8345], ["Ti", 0.8095, 0.5466, 0.9886], ["Er", 0.6106, 0.3177, 0.3182], ["O", 0.094, 0.9463, 0.8724], ["O", 0.4517, 0.9299, 0.2785], ["O", 0.1539, 0.504, 0.6544], ["O", 0.9358, 0.887, 0.0763], ["O", 0.3667, 0.4236, 0.4319], ["Ti", 0.0613, 0.6612, 0.6072], ["Ti", 0.7645, 0.2896, 0.078], ["O", 0.785, 0.3608, 0.2388], ["Er", 0.5677, 0.6112, 0.1408], ["O", 0.0298, 0.3267, 0.8266], ["O", 0.9628, 0.9046, 0.3441], ["O", 0.6511, 0.7239, 0.2755], ["O", 0.1635, 0.3774, 0.1278], ["O", 0.7096, 0.2161, 0.4488], ["O", 0.2205, 0.1658, 0.9494], ["Ti", 0.3841, 0.5479, 0.3326], ["Ti", 0.2206, 0.5386, 0.1074], ["Er", 0.7851, 0.6159, 0.3749], ["Er", 0.8014, 0.6809, 0.7598], ["O", 0.1604, 0.7113, 0.1375], ["O", 0.8616, 0.3238, 0.6369], ["O", 0.7226, 0.6916, 0.0496], ["Ti", 0.4469, 0.7737, 0.9437], ["O", 0.4776, 0.7845, 0.0911], ["Er", 0.5637, 0.4158, 0.8962], ["Ti", 0.1558, 0.1323, 0.6154], ["O", 0.764, 0.8702, 0.852], ["O", 0.6936, 0.9629, 0.0616], ["O", 0.3766, 0.5496, 0.1565], ["O", 0.2556, 0.179, 0.7297], ["O", 0.8977, 0.1747, 0.0667], ["O", 0.5011, 0.8994, 0.5203], ["O", 0.8528, 0.0174, 0.5508], ["Ti", 0.5195, 0.8282, 0.6735], ["Er", 0.1757, 0.4356, 0.4721], ["O", 0.6716, 0.2498, 0.9495], ["O", 0.4589, 0.1524, 0.8391], ["O", 0.936, 0.562, 0.6741], ["Er", 0.6327, 0.0589, 0.8941], ["O", 0.3993, 0.3334, 0.9909], ["O", 0.2884, 0.8346, 0.9591], ["O", 0.9416, 0.6835, 0.476], ["O", 0.7385, 0.5156, 0.851], ["Er", 0.2935, 0.5834, 0.7779], ["Ti", 0.8322, 0.3342, 0.4855], ["O", 0.1958, 0.5324, 0.2962], ["O", 0.4214, 0.71, 0.3821], ["O", 0.3951, 0.4087, 0.7754], ["O", 0.0874, 0.8439, 0.5519], ["O", 0.9116, 0.8321, 0.6786], ["Ti", 0.7956, 0.8378, 0.0055], ["O", 0.8321, 0.0966, 0.8343], ["Er", 0.307, 0.0084, 0.8517], ["O", 0.3811, 0.7343, 0.6688], ["Ti", 0.0928, 0.896, 0.7143], ["O", 0.662, 0.9877, 0.3151], ["O", 0.0226, 0.0627, 0.6939], ["O", 0.1838, 0.6451, 0.4892], ["O", 0.7388, 0.8215, 0.4599], ["O", 0.2482, 0.9503, 0.675], ["Ti", 0.3389, 0.2706, 0.8518], ["Er", 0.0124, 0.1479, 0.9088], ["Ti", 0.1106, 0.0294, 0.33], ["Er", 0.2908, 0.8331, 0.499], ["O", 0.8978, 0.4164, 0.043], ["Er", 0.0893, 0.76, 0.9654], ["O", 0.2015, 0.056, 0.1959], ["O", 0.1004, 0.2867, 0.584], ["O", 0.2039, 0.8618, 0.3295], ["O", 0.9774, 0.3965, 0.4151], ["O", 0.1255, 0.7259, 0.7545], ["Er", 0.9787, 0.3963, 0.2246], ["O", 0.6777, 0.1737, 0.1772], ["Ti", 0.5382, 0.0615, 0.194], ["O", 0.6338, 0.717, 0.6721]]}, "run_times": ["r²SCAN and HSE06 on the channel's crystal in our DFT code (8 atoms): 8 s on 16 vCPUs (Intel Xeon).", "melt, quench and vibrations of the glass with PET-MAD, 6 runs (99 atoms): 1,523 to 1,860 s each on 4 vCPUs (AMD EPYC).", "r²SCAN relaxation of the glass in our DFT code, 6 runs (99 atoms): 269 to 565 s each on 16 vCPUs (Intel Xeon).", "levels of the glass in our DFT code, once with HSE06 and twice with dielectric-dependent PBE0, 6 runs (99 atoms): 310 to 851 s each on 16 vCPUs (Intel Xeon).", "melt and quench of the insulator on the channel with PET-MAD, 10 runs (279 atoms): 729 to 2,580 s each on 16 vCPUs (AMD EPYC, Intel Xeon).", "r²SCAN relaxation of the stack in our DFT code, 10 runs (375 atoms): 301 to 792 s each on 16 vCPUs (Intel Xeon)."]}